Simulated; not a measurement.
{"property": "binding energies and charge levels of a defect pair", "host": "α-quartz SiO₂", "formula": "SiO2", "space_group": "P3_221", "defect": "C on a site of Si next to F on a site of O", "symbol": "C_Si–F_O", "method": "The defects' values and the gaps are calculated by DFT, and not measured. The main ones are the hybrid HSE06's, with PBE0's and r²SCAN's beside them where those were obtained. The program is the DFT code, a plane-wave PAW code, at 420 eV, with one mean-value k-point in each supercell. In every functional the cell is held at r²SCAN's lattice, and the host's sites and the distances between them are r²SCAN's. At each charge r²SCAN relaxed many starts in the small cell (sites, bonds made or broken, spins and random moves), and the best of those in the main cell. HSE06 then relaxed the best few at the charges that might be stable, with further starts where a carrier might settle on one atom. PBE0, whose gap is wider, relaxed HSE06's lowest states again. Charged cells have Kumagai and Oba's correction (Phys. Rev. B 89, 195205), by our own code, with the static permittivity. Band edges are the perfect crystal's in the same functional, a hybrid's from a coarse mesh plus r²SCAN's change to a fine one, and they aren't shifted to the measured gap. As a check of the size, r²SCAN's lowest structures were relaxed again in the large cell. There is no spin–orbit coupling, dispersion term or vibrational energy. Each run's spin is collinear and fixed. Open shells with no net spin were tried only on dangling bonds in a covalent crystal, or where some moments had turned over by themselves. Holes on separate anions were mostly tried only with parallel spins, so their net spin is undecided.", "known_error": "Against 60 measured levels of pairs, most of them in Si and none a deep one in an oxide, this method's HSE06 missed by 0.09 eV on average and by at most 0.42, so close levels or spins may be in the wrong order, and 14 of the 60 came out metastable or at or beyond a band's edge. Against 18 measured binding energies HSE06 missed by 0.21 eV on average and by at most 0.74, nearly always binding too strongly. Other functionals' values weren't checked against measurements. Levels in wide-gap oxides and nitrides are probably less sure, since they move with the share of exact exchange. The large cell moved about 95% of r²SCAN's levels and bindings by 0.09 eV or less, though it tends to move a layered host's further. Searching 61 defects again, with three times the random moves, found a lower state in HSE06 for 5 of them, by 0.2 to 0.5 eV, and at 7 of 183 stable charges.", "definitions": "The two parts are nearest neighbours of their kinds of site, and an interstitial lies beside its partner or on an atom beside it. A binding energy is the separate parts' energy less the pair's, so it's positive where they attract. At a fixed charge the parts share it in the cheapest way that their counted states allow, which may leave a hole (h⁺) or an electron (e⁻) to the crystal. At a given Fermi level each has its own stable charge, and electrons come and go at that level. A neutral defect is the lowest of its neutral state and its charged ones with their carriers given to the crystal, at the band's edge or self-trapped. Each charge has the lowest sites, shape and spin that were found for it, so a level may join states on unlike sites. Levels are thermodynamic. Stable charges, structures and unlabelled values are HSE06's. A level at or just beyond an edge is of a localised state, and may lie inside the real gap, above all where HSE06's is too narrow. Another functional's values are for the same charges, from its own valence band, and may lie outside its own gap. They're left out where no such state was obtained in it, or its lowest isn't counted. A state isn't counted if a carrier has over 30% of its weight spread on the far half of the atoms, so shallow, hydrogen-like levels are missing, and such a donor or acceptor shows as charged across the gap. Nor is one in which the host breaks down at an extreme charge, by joining its anions with more holes than the parts bring or by further atoms leaving their sites, though most that have a milder charge's shape do count, as do most pairs with v_O at +2. Such states weren't searched in full. A state's energy is its cell's less the perfect cell's, with its electrons exchanged at the valence band's top and no reservoir for its atoms. Its nearest atoms are in Å from its middle. An atom's moment is the spin in its share of the cell, which can be a neighbour's dangling bond's. A small v is a vacancy.", "notes_with_values_in_HSE06_unless_they_name_another_method": ["Some of these results are doubtful; see the notes after them."], "band_gap_eV": {"HSE06": 7.78, "PBE0": 8.55, "r2SCAN": 6.6}, "binding_energies": {"at_fixed_charge": [{"reaction": "C_Si(0) + F_O(+1) → C_Si–F_O(+1)", "binding_eV": {"HSE06": 2.11, "PBE0": 2.11, "r2SCAN": 2.19, "r2SCAN_in_the_large_cell": 2.17}}, {"reaction": "C_Si(0) + F_O(0) → C_Si–F_O(0)", "binding_eV": {"HSE06": 2.47, "PBE0": 2.48, "r2SCAN": 2.55, "r2SCAN_in_the_large_cell": 2.52}}, {"reaction": "C_Si(0) + F_O(-1) → C_Si–F_O(-1)", "binding_eV": {"HSE06": 0.93, "PBE0": 0.93, "r2SCAN": 1.08, "r2SCAN_in_the_large_cell": 1.16}}], "by_fermi_level_in_HSE06": [{"fermi_level": "the valence band's top", "reaction": "C_Si(+1) + F_O(+1) + e⁻ → C_Si–F_O(+1)", "doubt": "Undecided, since in HSE06 it would move by -0.6 eV with the rearranged states that aren't counted.", "binding_eV": {"HSE06": 1.31}}, {"fermi_level": "mid-gap", "reaction": "C_Si(0) + F_O(+1) → C_Si–F_O(+1)", "binding_eV": {"HSE06": 2.11}}, {"fermi_level": "the conduction band's bottom", "reaction": "C_Si(-2) + F_O(-1) → C_Si–F_O(-1) + 2 e⁻", "doubt": "Undecided, since in HSE06 it would move by -0.5 eV with the rearranged states that aren't counted.", "binding_eV": {"HSE06": 0.6}}], "between_neutral_defects_in_HSE06": {"binding_eV": {"HSE06": 2.47}, "with_their_carriers_in_the_crystal": []}, "further_apart_in_r2SCAN": {"charge": 1, "about": "Some pairings beyond nearest neighbours, on the nearest pair's kinds of site, each relaxed once at its spin, with no search. A negative energy means that it's bound more strongly.", "pairings": [{"sites_apart_Å": 3.53, "energy_above_the_nearest_pair_eV": {"r2SCAN": 2.18}}, {"sites_apart_Å": 3.53, "energy_above_the_nearest_pair_eV": {"r2SCAN": 2.22}}, {"sites_apart_Å": 3.62, "energy_above_the_nearest_pair_eV": {"r2SCAN": 2.09}}]}}, "stable_charges_in_HSE06": [1, 0, -1], "charge_transition_levels": [{"transition": "(+1/0)", "above_valence_band_eV": {"HSE06": 5.09, "PBE0": 5.48, "r2SCAN": 4.15, "r2SCAN_in_the_large_cell": 4.19}, "below_conduction_band_in_HSE06_eV": 2.69}, {"transition": "(0/-1)", "above_valence_band_eV": {"HSE06": 6.45, "PBE0": 6.85, "r2SCAN": 5.57, "r2SCAN_in_the_large_cell": 5.44}, "below_conduction_band_in_HSE06_eV": 1.34}], "parts_alone": {"C_Si": {"stable_charges_in_HSE06": [1, 0, -2], "charge_transition_levels": [{"transition": "(+1/0)", "above_valence_band_eV": {"HSE06": 0.8, "PBE0": 1.2, "r2SCAN": 0.06, "r2SCAN_in_the_large_cell": 0.04}, "below_conduction_band_in_HSE06_eV": 6.98}, {"transition": "(0/-2)", "above_valence_band_eV": {"HSE06": 7.62, "PBE0": 8.01, "r2SCAN": 6.61, "r2SCAN_in_the_large_cell": 6.65}, "below_conduction_band_in_HSE06_eV": 0.16}], "levels_of_metastable_charges_between": [{"transition": "(-1/-2)", "above_valence_band_eV": {"HSE06": 7.36, "PBE0": 7.76, "r2SCAN": 6.46, "r2SCAN_in_the_large_cell": 6.46}, "below_conduction_band_in_HSE06_eV": 0.42}]}, "F_O": {"stable_charges_in_HSE06": [1, -1], "charge_transition_levels": [{"transition": "(+1/-1)", "above_valence_band_eV": {"HSE06": 5.18, "PBE0": 5.58, "r2SCAN": 4.31, "r2SCAN_in_the_large_cell": 4.31}, "below_conduction_band_in_HSE06_eV": 2.6}], "levels_of_metastable_charges_between": [{"transition": "(+1/0)", "above_valence_band_eV": {"HSE06": 5.45, "PBE0": 5.85, "r2SCAN": 4.51, "r2SCAN_in_the_large_cell": 4.53}, "below_conduction_band_in_HSE06_eV": 2.33}, {"transition": "(0/-1)", "above_valence_band_eV": {"HSE06": 4.91, "PBE0": 5.3, "r2SCAN": 4.1, "r2SCAN_in_the_large_cell": 4.08}, "below_conduction_band_in_HSE06_eV": 2.88}]}}, "states": [{"method": "HSE06", "charge": 1, "stable_for_fermi_levels_eV": [0.0, 5.09], "net_spin_μB": 0, "structure": "One C lies 0.69 Å from a 4-fold site of Si, with 3 O at 1.27 to 1.28 Å. One F lies on a 2-fold site of O, with 1 Si at 1.58 Å. Those two atoms are 2.50 Å apart.", "energy_eV": {"HSE06": 146.836}, "of_which_Kumagai_Oba_correction_eV": 0.303, "nearest_atoms": ["C 0.80 0.38 -0.89", "F -0.80 -0.38 0.89", "O 1.68 0.44 0.03", "O 0.12 1.43 -1.11", "O 0.58 -0.67 -1.59", "Si -2.24 -0.05 1.45"], "next_state_found": {"method": "HSE06", "higher_by_eV": {"HSE06": 0.11}, "net_spin_μB": 0, "structure": "One C lies 0.76 Å from a 4-fold site of Si, with 3 O at 1.27 to 1.28 Å. One F lies on a 2-fold site of O, with 1 Si at 1.59 Å. Those two atoms are 2.51 Å apart."}}, {"method": "HSE06", "charge": 0, "stable_for_fermi_levels_eV": [5.09, 6.45], "net_spin_μB": 1, "structure": "One C lies between the sites, with 3 O at 1.34 to 1.37 Å. One F lies on a 2-fold site of O, with 1 Si at 1.57 Å. A 4-fold site of Si is empty, 1.04 Å from the C and 1.82 Å from the F. Those two atoms are 2.86 Å apart. Its largest moments, in μB, are 0.66 on C.", "energy_eV": {"HSE06": 151.926}, "of_which_Kumagai_Oba_correction_eV": 0, "nearest_atoms": ["C -1.14 -0.31 -0.55", "F 1.40 0.31 0.62", "O -0.22 -1.07 -1.15", "O -1.32 -0.60 0.77", "O -0.96 1.02 -0.78", "Si 2.30 -0.28 1.77"], "next_state_found": {"method": "HSE06", "higher_by_eV": {"HSE06": 0.08}, "net_spin_μB": 1, "structure": "One C lies 0.86 Å from a 4-fold site of Si, with 3 O at 1.35 to 1.37 Å. One F lies 0.33 Å from a 2-fold site of O, with 1 Si at 1.57 Å. Those two atoms are 2.79 Å apart. Its largest moments, in μB, are 0.65 on C and 0.10 on O."}}, {"method": "HSE06", "charge": -1, "stable_for_fermi_levels_eV": [6.45, 7.78], "net_spin_μB": 0, "structure": "One C lies 0.41 Å from a 4-fold site of Si, with 3 O at 1.40 to 1.45 Å and 1 Si at 2.16 Å. One F lies between the sites, with 1 Si at 1.64 Å. A 2-fold site of O is empty, 1.31 Å from the C and 1.29 Å from the F. Those two atoms are 2.44 Å apart.", "energy_eV": {"HSE06": 158.374}, "of_which_Kumagai_Oba_correction_eV": 0.383, "nearest_atoms": ["C 0.37 0.64 0.99", "F -0.64 -0.52 -0.91", "Si 0.86 -0.95 -0.40", "O 1.43 1.13 1.76", "O -0.06 1.80 0.30", "O -0.67 0.25 1.90", "O 1.94 -0.28 -1.46"], "next_state_found": {"method": "HSE06", "higher_by_eV": {"HSE06": 0.06}, "net_spin_μB": 0, "structure": "One C lies between the sites, with 3 O at 1.43 to 1.48 Å. One F lies 0.32 Å from a 2-fold site of O, with 1 Si at 1.56 Å. A 4-fold site of Si is empty, 1.32 Å from the C and 1.88 Å from the F. Those two atoms are 3.19 Å apart."}}, {"method": "HSE06", "charge": -2, "stable_for_fermi_levels_eV": null, "net_spin_μB": 1, "structure": "One F lies on a 2-fold site of O, with 1 Si at 1.56 Å. One C lies between the sites, with 2 O at 1.38 to 1.39 Å and 1 Si at 2.00 Å. A 4-fold site of Si is empty, 1.67 Å from the F and 1.98 Å from the C. Those two atoms are 3.48 Å apart. Its largest moments, in μB, are 0.73 on C.", "energy_eV": {"HSE06": 166.469}, "of_which_Kumagai_Oba_correction_eV": 1.522}, {"method": "HSE06", "charge": -3, "stable_for_fermi_levels_eV": null, "net_spin_μB": 0, "structure": "One O lies between the sites, with 1 C at 1.36 Å, 1 Si at 1.75 Å and 1 O at 2.22 Å. One C lies between the sites, with 3 O at 1.36 to 1.45 Å and 1 Si at 2.05 Å. One F lies 0.64 Å from a 2-fold site of O, with 1 Si at 1.61 Å. A 2-fold site of O is empty, 3.45 Å from the O, 3.39 Å from the C and 2.81 Å from the F. A 4-fold site of Si is empty, 2.06 Å from the O, 1.86 Å from the C and 2.06 Å from the F. The two empty sites are 1.62 Å apart.", "energy_eV": {"HSE06": 174.2}, "of_which_Kumagai_Oba_correction_eV": 3.025}], "search": {"charges_tried": [-5, -4, -3, -2, -1, 0, 1, 2, 3], "r2SCAN_relaxations_in_the_small_cell": 466, "r2SCAN_relaxations_in_the_main_cell": 59, "HSE06_relaxations": 25}, "host_crystal": {"lattice": "relaxed in r²SCAN", "primitive_cell_Å": ["4.9208 0.0000 0.0000", "-2.4604 4.2615 0.0000", "0.0000 0.0000 5.4165"], "atoms_Å": ["Si 2.3079 0.0000 3.6110", "Si -1.1539 1.9987 1.8055", "Si 1.3064 2.2628 0.0000", "O -1.0889 3.1153 2.9720", "O 0.3069 1.7608 1.1665", "O 0.7820 3.6469 4.7775", "O 3.2424 0.6146 2.4444", "O 1.3715 1.1462 4.2499", "O 2.7673 2.5007 0.6389"], "static_permittivity_in_r2SCAN_xx_yy_zz": [4.4, 4.4, 4.6], "supercells": {"small": {"atoms": 72, "nearest_image_Å": 10.1}, "main": {"atoms": 144, "nearest_image_Å": 13, "matrix": [[-2, 1, 0], [-2, -3, 0], [2, 1, 2]], "k_point": [0.23, -0.23, -0.25]}, "large": {"atoms": 288, "nearest_image_Å": 16.9}}}, "notes_on_the_results": {"notes_with_values_in_HSE06_unless_they_name_another_method": ["C_Si(-2) has more electrons than such parts usually hold, near the conduction band, so some may be the host's own.", "C_Si(-2) has a state in which atoms of the host have left their sites, which isn't counted, whether the host or a guest holds the further electrons. It would lie under the more positive charges for a Fermi level above 7.39 eV. The state that is given lies 0.45 eV above it.", "C_Si(+2) has a state in which atoms of the host have joined or left their sites, which isn't counted, whether the host or a guest holds the further holes. It would lie under the less positive charges for a Fermi level below 0.59 eV.", "F_O(0) has more of the host's atoms off their sites than at +1, so its further carriers may be held by the rearranged host as much as by the defect."]}, "run_times": ["search of many r²SCAN relaxations, four at a time, in the small cell, 12 runs (72 atoms): 323 to 1,318 s each on 16 vCPUs (AMD EPYC).", "r²SCAN relaxation, in the main cell, 63 runs: 29 to 184 s each on 8 vCPUs (AMD EPYC, Intel Xeon).", "HSE06 band edges, in the primitive cell (9 atoms): 14 s on 32 vCPUs (AMD EPYC).", "r²SCAN band edges, in the primitive cell, 2 runs (9 atoms): 5 to 16 s each on 32 vCPUs (AMD EPYC).", "HSE06 relaxation, in the main cell, 26 runs: 5 to 21 s each on one H100.", "r²SCAN relaxation, in the large cell: 27 s on 32 vCPUs (AMD EPYC).", "r²SCAN relaxation, in the large cell, 4 runs: 6 to 8 s each on one H100.", "PBE0 relaxation, in the main cell, 5 runs: 5 to 7 s each on one H100.", "PBE0 band edges, in the primitive cell (9 atoms): 12 s on 32 vCPUs (AMD EPYC)."]}